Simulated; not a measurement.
{"fragment": "Sc(N(CH3)2)3", "formula": "ScC6H18N3", "covered_by": "Al*, 31 in the cell, or 15.3 a nm²", "face": "Al₃Sc(111)", "about": "Part of a network of reactions for the thermal atomic layer deposition of Al3Sc on itself. The slab was cut from the crystal at rev-vdW-DF2's lattice (a = 4.094 Å), and is 7.3 Å thick, with its lowest 50% of atoms held and Al and Sc outermost. In rev-vdW-DF2 it had the lowest surface energy of 9 endings of 5 low-index faces that aren't polar, each in its smallest cell, at chemical potentials midway between those of the film's equilibria with its two neighbouring solids. In rev-vdW-DF2's tests of this slab with Cl, CO and an adatom, a finer k-mesh than the energies' moved an energy of adsorption by up to 0.03 eV (2.3%), a wider cell (where the site was the same) by 0.04 eV (2.8%), and more held layers by 0.11 eV (7.6%), where the percentages are of those energies' mean size.", "method": "Plane-wave PAW DFT in our DFT code. rev-vdW-DF2 made the structures and vibrations, from starts that learned potentials proposed, and r²SCAN+rVV10, optB88-vdW and RPBE are single points on those structures. optB88-vdW is close kin to rev-vdW-DF2, so their agreement shows little. RPBE has no dispersion, so it binds large fragments too weakly, to the slab and to each other. A star marks what is adsorbed. Energies are electronic, with no zero-point energy unless they say so. PET-MAD ran with D3 dispersion. The slab is Al84Sc28, with its lowest 56 atoms held, in a cell of 2.03 nm² by 27.5 Å, with a dipole correction. Its k-mesh is 2×2 shifted for structures and 2×2 shifted for energies, which are extrapolated from a Gaussian smearing of 0.2 eV. Each energy had a search for lower electronic states. rev-vdW-DF2's also tested for a magnet, and the other methods have spin only where it found one. In a bond or a structure the slab's atoms are marked (s) and the layer's (l), and z is from the slab's highest atom under the layer alone. Atoms count as bonded within 1.22 times the sum of their covalent radii plus 0.1 Å, and hollows of different stacking aren't told apart. Wavenumbers are with the slab held still, so by the reduced mass the stretch of a bond to one of its atoms is too low, by up to about half where that atom is much the lighter. The layer is held still too, so the stretch of a heavy atom's bond to one of its light atoms can be several times too low. The layer serves as the surface. Its atoms stay near their places in the lowest arrangement found in which all touch the slab, and none of the slab's moves by over about 1.8 Å. Each energy is taken against that layer alone. Whatever the equation names is added to the whole layer. Whether such a layer would form, or last at a process's temperature, isn't tested here.", "the_layer_alone_in_rev-vdW-DF2": {"copies_by_their_bonds": {"Al to 2 Al and 1 Sc": 12, "Al to 2 Al": 6, "Al to 1 Al": 6, "Al to 1 Al and 1 Sc": 6, "Al to 1 Sc": 1}, "contacts_of_bonding_length_between_copies": {"Al–Al": 93}}, "known_errors": ["Against 9 binding energies of H, O and small molecules on Ru, Rh and Ir, derived from measurements, the mean absolute error was 0.33 eV (29% of the mean size) in rev-vdW-DF2, 0.49 (43%) in r²SCAN+rVV10, 0.33 (29%) in optB88-vdW and 0.29 (25%) in RPBE. In rev-vdW-DF2, all of them were too strong. RPBE's error is mostly that of NH₃ and two alkanes, which it binds too weakly or not at all. In rev-vdW-DF2, 7 differences between them of over 0.2 eV (0.61 on average) were 25% off, and 100% had the right sign. So rev-vdW-DF2 missed our pass mark (0.2 eV and 25%, with differences under 50% off and 85% right in sign). Trends between faces are barely tested. No measured case had a halogen, a precursor or a large ligand, or was on Mo or a compound.", "In all 26 whole reactions that were checked against tabulated enthalpies (of metal halides, carbonyls and RuO₄), all four methods put the way from the gaseous precursor to the film too far uphill, by a mean 1.6 to 1.9 eV a molecule (47% to 57% of the mean size). Their spread doesn't show this error, and how it's shared among the steps is unknown.", "That check is of clean faces. Among spectators only two values were checked, water's binding among O on Ru and CO's barrier to burning among O on Rh (with 0.44 of a layer, against the measured 0.5), and the mean absolute error was 0.18 eV (20% of the mean size) in rev-vdW-DF2, 0.33 (37%) in r²SCAN+rVV10, 0.18 (21%) in optB88-vdW and 0.27 (30%) in RPBE. These are too few for a pass.", "A lower arrangement may exist. A fragment that is no step's reactant has seldom had such a start.", "Of 161 random states and tops on covered faces, a search twice as long from another seed found one lower by over 0.1 eV for 29 (18%), by 1.12 eV at most, and only a higher one for 25. It found one for 1 of the 2 that had none.", "In 14 random cases with no spin in the narrower cells, VASP's r²SCAN+rVV10 gave the saddles' heights over their two ends within 0.008 eV of this program's on average (1.0% of their mean size), and 0.04 eV at worst."], "search": "The learned potential PET-MAD relaxed 112 starts, and then 96 changes to the lowest. The starts brought the free molecule down onto the layer, and as that could bond its centre to the surface, 72 more were docked. Another learned potential relaxed the lowest again, with more starts. DFT relaxed 4 of the proposed structures.", "reaction": "Sc(N(CH3)2)3(g) → Sc(N(CH3)2)3*", "its_energy_eV": {"covered": {"rev-vdW-DF2": -4.57, "r²SCAN+rVV10": -4.56, "optB88-vdW": -4.89, "RPBE": -2.49, "range": "2.40 eV, 58% of their mean size (0.33 eV without RPBE)", "signs": "agree"}, "clean": {"rev-vdW-DF2": -2.76, "r²SCAN+rVV10": -2.94, "optB88-vdW": -2.93, "RPBE": -0.75}}, "rise_from_the_clean_face_eV": {"rev-vdW-DF2": -1.81, "r²SCAN+rVV10": -1.63, "optB88-vdW": -1.96, "RPBE": -1.74, "range": "0.33 eV, 18% of their mean size (0.33 eV without RPBE)", "signs": "agree"}, "in_rev-vdW-DF2": {"bonded": "Sc to 6 Al; N to 1 Al (×3)", "bonded_on_the_clean_face": "Sc to 3 Al and 3 Sc; N to 1 Sc (×3)", "bonds_to_the_slab_Å": {"Sc1–Al(l)": [2.92, 2.95, 2.97, 2.98, 3.12, 3.2], "N6–Al(l)": [1.98], "N15–Al(l)": [1.95], "N24–Al(l)": [1.95]}, "own_bonds_Å": {"Sc1–N6": 2.31, "C2–N6": 1.48, "N6–C7": 1.48, "Sc1–N15": 2.29, "C11–N15": 1.48, "N15–C16": 1.48, "Sc1–N24": 2.31, "C20–N24": 1.48, "N24–C25": 1.48}, "bader_charge_e": -0.78, "bader_charges_e": {"Sc1": 1.62, "C2": 0.29, "N6": -1.37, "C7": 0.29, "C11": 0.3, "N15": -1.38, "C16": 0.29, "C20": 0.3, "N24": -1.38, "C25": 0.3}, "work_function_eV": {"the_layer_alone": 4.22, "with_it": 3.33}, "structure_Å": "Sc1 0.00 0.00 4.54; C2 0.97 2.76 5.82; H3 0.16 3.22 5.24; H4 1.73 3.54 6.00; H5 0.58 2.44 6.81; N6 1.56 1.62 5.07; C7 2.73 1.13 5.82; H8 2.45 0.74 6.81; H9 3.25 0.34 5.25; H10 3.46 1.95 5.99; C11 -2.29 1.76 6.02; H12 -1.86 2.63 5.51; H13 -1.82 1.66 7.02; H14 -3.37 1.98 6.18; N15 -2.12 0.54 5.21; C16 -2.89 -0.55 5.84; H17 -2.49 -0.80 6.84; H18 -3.95 -0.26 5.96; H19 -2.87 -1.45 5.21; C20 1.83 -2.19 5.95; H21 1.81 -1.67 6.93; H22 2.14 -3.24 6.14; H23 2.61 -1.73 5.33; N24 0.52 -2.13 5.28; C25 -0.46 -2.87 6.09; H26 -0.10 -3.89 6.31; H27 -0.64 -2.37 7.06; H28 -1.42 -2.97 5.56; Al(l) -1.37 -1.39 2.11; Al(l) -2.59 0.81 3.33; Al(l) 0.53 -2.70 3.41; Al(l) -0.37 1.37 1.99; Al(l) 1.98 2.13 3.21; Al(l) 1.53 -0.57 2.09"}, "doubts": ["Some of these results are doubtful; see the notes after them."], "notes_on_the_results": {"doubts": ["Sc(N(CH3)2)3* moves distant atoms of the slab or the layer by up to 0.94 Å, so its energy may include a change of the face itself.", "In rev-vdW-DF2 1 of 4 starts of Sc(N(CH3)2)3* didn't stay as they were. The lowest of those moved an atom of the surface by 1.7 Å, 0.74 eV above the given state."]}, "run_times": ["a search for a fragment's layers with the learned potential PET-MAD (147 atoms): 6,110 s on 16 vCPUs (AMD EPYC).", "anneals by molecular dynamics, and relaxations with a learned potential, and not DFT, 2 runs (143 to 144 atoms): 109 to 143 s each on one shared H100.", "relaxations with a learned potential, and not DFT, 3 runs (143 to 171 atoms): 2 to 48 s each on one shared H100.", "rev-vdW-DF2 relaxation of a slab in our DFT code, 12 runs (143 to 171 atoms): 79 to 776 s each on 16 vCPUs (AMD EPYC, Intel Xeon).", "rev-vdW-DF2 single point on a slab in our DFT code, with a search for lower electronic states, 4 runs (143 to 171 atoms): 41 to 514 s each on 16 vCPUs (AMD EPYC, Intel Xeon).", "a search for a fragment's poses with the learned potential PET-MAD (171 atoms): 2,683 s on 16 vCPUs (AMD EPYC).", "r²SCAN+rVV10 single point on a slab in our DFT code, with a search for lower electronic states, 2 runs (143 to 171 atoms): 181 to 400 s each on 16 vCPUs (AMD EPYC, Intel Xeon).", "optB88-vdW single point on a slab in our DFT code, with a search for lower electronic states, 2 runs (143 to 171 atoms): 65 to 129 s each on 16 vCPUs (AMD EPYC, Intel Xeon).", "RPBE single point on a slab in our DFT code, with a search for lower electronic states, 2 runs (143 to 171 atoms): 27 to 106 s each on 16 vCPUs (AMD EPYC, Intel Xeon).", "rev-vdW-DF2 force constants of an adsorbate by finite differences in our DFT code, 5 runs (171 atoms): 825 to 1,039 s each on 16 vCPUs (AMD EPYC)."]}